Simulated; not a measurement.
{"formula": "Cd3O2S", "space_group": "Cc", "property": "point defect", "of": {"defect": "O vacancy", "site": ["O", "4a", 0.4116, 0.2587, 0.6427]}, "method": {"name": "r²SCAN supercell at one k-point, searched from several starting structures in PBEsol, relaxed in VASP, given its energies by single points in our DFT code, corrected for its size, and set against HSE06's band edges", "program": "VASP 6.6.1 for the supercells' structures, with our DFT code for their energies, our DFT code for the band edges and the permittivity, and pydefect 0.10.1 for the correction", "known_error": "Seven anion vacancies' levels were 0.6 eV from measured ones on average; formation energies were 0.5 eV off for Schottky and Frenkel pairs, nearly all in halides, and a like calculation of neutral oxygen vacancies was 0.8 eV off. All those tests but the oxygen vacancies' had VASP's energies for the supercells, and not our DFT code's. The cells weren't relaxed again in our DFT code, which would usually change the energies only slightly."}, "notes": ["Charges from +2 to 0 were calculated, in a supercell of 48 atoms whose images lie 9.9 Å apart. There, at one mean-value k-point, away from Γ, VASP relaxed eight defect structures with PBEsol, and then, with r²SCAN, the best at each charge that the defect held. A relaxation stops, often at its first step in the second functional, once it is predicted to gain under 4 meV more in the first or 8 meV in the second, and that gain is counted. One that runs out of steps may have up to 50 meV left. The size correction (after Kumagai and Oba) uses a static permittivity of 10.9 to 11.1 by axis, from our DFT code's perturbation theory with r²SCAN. That functional gives this crystal a direct gap of only 0.42 eV, so the permittivity is a rough one, from a coarse k-mesh that avoids the points of high symmetry. Of two sites it is on the one that is lowest at a charge of +2, by 0.18 eV in PBEsol. Its other charges were started only there, and on another site its levels may differ.", "The remaining notes are on the crystal's structure and ground state.", "The gap of an oxide of Zn, Cd, In or tetravalent Sn in r²SCAN is often half the real one."], "caution": "Some of these results are doubtful; see the notes after them.", "structure": {"cell": {"a": 6.493, "b": 11.371, "c": 6.449, "beta": 108.76}, "sites": [["Cd", "4a", 0, 0.0804, 0], ["Cd", "4a", 0.0561, 0.2263, 0.5059], ["Cd", "4a", 0.0568, 0.3956, 0.0427], ["O", "4a", 0.4116, 0.2587, 0.6427], ["O", "4a", 0.4101, 0.4185, 0.1387], ["S", "4a", 0.4112, 0.0903, 0.1324]], "relaxed_in": "r²SCAN", "starting_structure": "a calculated one from the Alexandria database"}, "values": {"host_band_gap_eV": 1.14, "stable_charges": [2, 1, 0], "further_charges_may_be_stable": true, "transition_levels": [{"charges": "+2/+1", "above_valence_band_eV": 1.09, "below_conduction_band_eV": 0.05, "kind": "shallow donor"}, {"charges": "+1/0", "above_valence_band_eV": 1.13, "below_conduction_band_eV": 0.01, "kind": "shallow donor"}], "formation_energy_with_fermi_level_at_valence_band_top_eV": {"+2": -1.98, "+1": -0.89, "0": 0.24}, "formation_energy_with_fermi_level_in_mid_gap_eV": -0.83, "growth_for_these_energies": {"favours_the_defect": "most", "chemical_potentials_from_elements_at_0_K_eV": {"O": -2.51}, "in_equilibrium_with": ["the phases into which the crystal would decompose, in its place", "elemental Cd", "solid CdO from the Materials Project"]}, "opposite_growth": {"chemical_potentials_from_elements_at_0_K_eV": {"O": -1.9}, "in_equilibrium_with": ["the phases into which the crystal would decompose, in its place", "solid CdO from the Materials Project", "solid CdS from the Materials Project", "solid Cd₃O₂(SO₄) from OQMD"], "adds_to_formation_energy_eV": 0.61}}, "ground_state": {"method": "r²SCAN", "program": "our DFT code", "energy_above_hull_meV_per_atom": 88, "magnetic_order": "none"}, "notes_on_the_results": {"notes": ["Aligned by the mean electrostatic potential, HSE06's valence-band top lies 0.50 eV below r²SCAN's, and its conduction-band bottom 0.24 eV above r²SCAN's, whose gap is 0.41 eV with the supercell's settings. Unless it is said below, a deep level stays put while those edges move, so its depth changes by that edge's shift.", "The formation energies and levels are from single points in our DFT code with r²SCAN, at the same k-point, on the structures that VASP relaxed: the perfect cell's and the defect's at charges of +2 and 0. The elements' energies are our DFT code's too, as the chemical potentials are. The structures, the spins, the orbitals that decide which states count and the band masses are VASP's. So are r²SCAN's own gap and band edges above.", "The level (+2/+1) is shallow: no deeper state of its electron was found by a search that began in PBEsol, and a hydrogen-like model with a calculated band mass of 0.11 free-electron masses binds it by roughly 0.052 eV. The level (+1/0) is shallow: no deeper state of its electron was found by a search that began in PBEsol, and a hydrogen-like model with a calculated band mass of 0.11 free-electron masses binds it by roughly 0.013 eV.", "At a charge of +2, its 4 nearest Cd (at first 2.19 to 2.23 Å away) move by 0.4 to 0.8 Å outwards.", "At a charge of 0 it or the atoms near it can rearrange, but the best such structure that was found misses being stable by 0.19 eV where it comes nearest: its 4 nearest Cd (at first 2.19 to 2.23 Å away) move by 0.1 to 0.3 Å inwards.", "These energies put the crystal 88 meV per atom above its competing phases of other formulas, so it is taken as level with them, which narrows the chemical potentials' range or fixes them.", "No run was made at a negative charge, since the search stops where PBEsol shows no level of the defect's own for more electrons, so such a state isn't ruled out.", "O₂ is taken as no richer than at 1000 K and 1 bar, and all else is at 0 K. With the Fermi level less than 0.99 eV above the valence-band top its energy is below zero, so it would form until it had pushed the Fermi level back. No growth is in equilibrium with so unstable a crystal. Its own atoms' chemical potentials are on average 0.09 eV higher than those that are used, and one element's may be many times that, which would shift the formation energies, but not the levels."]}, "run_times": {"this_property": ["Our DFT code, r²SCAN single point, 4 runs: from 7 s (12 atoms, 36 k-points) to 52 s (48 atoms, 1 k-point) on 4 vCPUs, summing to 1.7 min.", "Our DFT code, HSE06 single point (12 atoms, 80 k-points): 84 s on 16 vCPUs (Intel Xeon).", "Our DFT code, r²SCAN single point with band energies (12 atoms, 100 k-points, bands at 4 k-points): 21 s on 4 vCPUs (Intel Xeon 6975P-C).", "Our DFT code, r²SCAN DFPT permittivity and Born charges with their ground state (12 atoms, 36 k-points): 15 min on 4 vCPUs (Intel Xeon Platinum 8488C).", "Our DFT code, r²SCAN DFPT Γ-point phonons with their ground state (12 atoms, 36 k-points): 75 min on 4 vCPUs (Intel Xeon 6975P-C).", "pydefect, finite-size charge corrections, 6 runs: 2 to 3 s each on 4 vCPUs, summing to 14 s.", "Its runs, timed or not, include those on the perfect crystal, and any on an element, but not those behind its hull of competing phases."]}}